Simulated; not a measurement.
{"material": "amorphous Ca₀.₆Y₀.₄O₁.₂ on GaN", "family": "amorphous insulators on GaN and silicon carbide", "design": {"channel": "GaN", "host": "Ca", "guest": "Y", "share": 0.4, "nitrogen": 0}, "what": "one periodic stack of partly crystallised Ca₀.₆Y₀.₄O₁.₂ and GaN(0001), with two interfaces", "formula": "Ca30Ga120Y20H18N120O69", "method": "Quenched from the melt with the learned potential PET-MAD, and partly relaxed in r²SCAN with the channel's inner planes held. The barriers use this stack's line-up, HSE06 edges for the channel, and dielectric-dependent PBE0 edges for the vibrating glass. The channel is two mirrored halves, whose backs are capped with hydrogen and face each other across a gap.", "check_against_measurements": {"summary": "Barriers for holes were compared with 18 photoemission values from three groups, mostly of simple oxides on GaN. A change of insulator within one group's values was 0.63 eV off, against 1.03 eV for predicting no change, but among the metal oxides alone it was hardly better than predicting no change. Barriers for electrons failed the same check (1.6 eV off, no better than no change), and oxynitrides, the interface's own dipole and the other properties are unchecked.", "properties": {"barrier for holes": {"bar": "missed, with an error in a change of 0.63 eV, where 0.5 was allowed and predicting no change gives 1.03", "least_change_taken_as_resolved": "0.65 eV"}}, "failed": {"barrier for electrons": "an error in a change of 1.63 eV, against a bar of 0.50 and 1.60 for predicting no change"}}, "known_limit": "Against 12 measured cases on GaN and SiC, ten of this method's conduction edges were within about 0.8 eV, as often high as low. MgO's was about 3 eV too low, and that of an oxide of Al and Ti 1.5 eV too high. So a change in the barrier for electrons between insulators was no better than predicting none.", "caveats": ["By our own rule, a cell is partly crystallised if its cations' strongest Bragg peak is over half a perfect crystal's. Glassy ones have 0.15 to 0.4 of it, and some lie between.", "The hybrid's gaps of these glasses can miss those of real films by about 2 eV either way. Silica's is 9.9 eV against a measured 8.9 (Afanas'ev and Stesmans, 2000), and MgO's barriers on GaN are 2.3 eV for holes and 0.1 for electrons, against a measured 1.2 and 2.8 (Supardan and colleagues, 2019)."], "caution": "Some of these results are doubtful; see the notes after them.", "quench_ps": 14.1, "partly_crystallised": true, "strongest_bragg_peak_of_the_cations": 0.8, "barriers_ev": {"electrons": 1.198, "holes": 0.836}, "r2scan_gap_at_one_k_point_ev": 2.143, "largest_force_left_ev_angstrom": 0.109, "structure_from_learned_potential": {"lattice_angstrom": [[9.567, 5.524, 0.0], [-9.567, 5.524, 0.0], [0.0, 0.0, 48.071]], "sites_fractional": [["Ga", 0.0102, 0.4931, 0.5843], ["Ga", 0.1523, 0.825, 0.5845], ["Ga", 0.0093, 0.0177, 0.5847], ["Ga", 0.1687, 0.3333, 0.5771], ["Ga", 0.3405, 0.6885, 0.5851], ["Ga", 0.3466, 0.1591, 0.5854], ["Ga", 0.487, 0.4911, 0.5848], ["Ga", 0.6798, 0.8271, 0.5844], ["Ga", 0.5006, 0.9983, 0.5773], ["Ga", 0.6744, 0.343, 0.5862], ["Ga", 0.8331, 0.6633, 0.5836], ["Ga", 0.8169, 0.154, 0.5861], ["N", 0.1673, 0.6675, 0.5704], ["N", 0.3274, 0.9877, 0.5698], ["N", 0.1836, 0.1726, 0.5701], ["N", 0.3298, 0.51, 0.5708], ["N", 0.5141, 0.8375, 0.5698], ["N", 0.5027, 0.332, 0.5714], ["N", 0.66, 0.6534, 0.5703], ["N", 0.8359, 0.0015, 0.5705], ["N", 0.6633, 0.1708, 0.5704], ["N", 0.8442, 0.4998, 0.5706], ["N", 0.9958, 0.8407, 0.5708], ["N", 0.993, 0.3189, 0.5706], ["Ga", 0.1666, 0.6668, 0.53], ["Ga", 0.3309, 0.9984, 0.529], ["Ga", 0.1685, 0.1653, 0.5291], ["Ga", 0.335, 0.5032, 0.5293], ["Ga", 0.502, 0.8324, 0.529], ["Ga", 0.5008, 0.3332, 0.5305], ["Ga", 0.666, 0.6648, 0.5299], ["Ga", 0.8337, 0.0003, 0.5302], ["Ga", 0.6681, 0.1693, 0.5293], ["Ga", 0.8346, 0.5, 0.5302], ["Ga", 0.999, 0.8342, 0.5302], ["Ga", 0.9972, 0.3315, 0.5293], ["N", 0.0, 0.5, 0.5163], ["N", 0.1667, 0.8333, 0.5163], ["N", 0.0, 0.0, 0.5163], ["N", 0.1667, 0.3333, 0.5163], ["N", 0.3333, 0.6667, 0.5163], ["N", 0.3333, 0.1667, 0.5163], ["N", 0.5, 0.5, 0.5163], ["N", 0.6667, 0.8333, 0.5163], ["N", 0.5, 0.0, 0.5163], ["N", 0.6667, 0.3333, 0.5163], ["N", 0.8333, 0.6667, 0.5163], ["N", 0.8333, 0.1667, 0.5163], ["Ga", 0.0, 0.5, 0.4756], ["Ga", 0.1667, 0.8333, 0.4756], ["Ga", 0.0, 0.0, 0.4756], ["Ga", 0.1667, 0.3333, 0.4756], ["Ga", 0.3333, 0.6667, 0.4756], ["Ga", 0.3333, 0.1667, 0.4756], ["Ga", 0.5, 0.5, 0.4756], ["Ga", 0.6667, 0.8333, 0.4756], ["Ga", 0.5, 0.0, 0.4756], ["Ga", 0.6667, 0.3333, 0.4756], ["Ga", 0.8333, 0.6667, 0.4756], ["Ga", 0.8333, 0.1667, 0.4756], ["N", 0.1667, 0.6667, 0.4623], ["N", 0.3333, 1.0, 0.4623], ["N", 0.1667, 0.1667, 0.4623], ["N", 0.3333, 0.5, 0.4623], ["N", 0.5, 0.8333, 0.4623], ["N", 0.5, 0.3333, 0.4623], ["N", 0.6667, 0.6667, 0.4623], ["N", 0.8333, 1.0, 0.4623], ["N", 0.6667, 0.1667, 0.4623], ["N", 0.8333, 0.5, 0.4623], ["N", 0.0, 0.8333, 0.4623], ["N", 1.0, 0.3333, 0.4623], ["Ga", 0.1667, 0.6667, 0.4216], ["Ga", 0.3333, 1.0, 0.4216], ["Ga", 0.1667, 0.1667, 0.4216], ["Ga", 0.3333, 0.5, 0.4216], ["Ga", 0.5, 0.8333, 0.4216], ["Ga", 0.5, 0.3333, 0.4216], ["Ga", 0.6667, 0.6667, 0.4216], ["Ga", 0.8333, 1.0, 0.4216], ["Ga", 0.6667, 0.1667, 0.4216], ["Ga", 0.8333, 0.5, 0.4216], ["Ga", 0.0, 0.8333, 0.4216], ["Ga", 1.0, 0.3333, 0.4216], ["N", 0.0, 0.5, 0.4083], ["N", 0.1667, 0.8333, 0.4083], ["N", 0.0, 0.0, 0.4083], ["N", 0.1667, 0.3333, 0.4083], ["N", 0.3333, 0.6667, 0.4083], ["N", 0.3333, 0.1667, 0.4083], ["N", 0.5, 0.5, 0.4083], ["N", 0.6667, 0.8333, 0.4083], ["N", 0.5, 0.0, 0.4083], ["N", 0.6667, 0.3333, 0.4083], ["N", 0.8333, 0.6667, 0.4083], ["N", 0.8333, 0.1667, 0.4083], ["Ga", 0.0, 0.5, 0.3676], ["Ga", 0.1667, 0.8333, 0.3676], ["Ga", 0.0, 0.0, 0.3676], ["Ga", 0.1667, 0.3333, 0.3676], ["Ga", 0.3333, 0.6667, 0.3676], ["Ga", 0.3333, 0.1667, 0.3676], ["Ga", 0.5, 0.5, 0.3676], ["Ga", 0.6667, 0.8333, 0.3676], ["Ga", 0.5, 0.0, 0.3676], ["Ga", 0.6667, 0.3333, 0.3676], ["Ga", 0.8333, 0.6667, 0.3676], ["Ga", 0.8333, 0.1667, 0.3676], ["N", 0.1667, 0.6667, 0.3542], ["N", 0.3333, 1.0, 0.3542], ["N", 0.1667, 0.1667, 0.3542], ["N", 0.3333, 0.5, 0.3542], ["N", 0.5, 0.8333, 0.3542], ["N", 0.5, 0.3333, 0.3542], ["N", 0.6667, 0.6667, 0.3542], ["N", 0.8333, 1.0, 0.3542], ["N", 0.6667, 0.1667, 0.3542], ["N", 0.8333, 0.5, 0.3542], ["N", 0.0, 0.8333, 0.3542], ["N", 1.0, 0.3333, 0.3542], ["H", 0.3333, 1.0, 0.333], ["H", 0.1667, 0.1667, 0.333], ["H", 0.3333, 0.5, 0.333], ["H", 0.5, 0.8333, 0.333], ["H", 0.6667, 0.6667, 0.333], ["H", 0.6667, 0.1667, 0.333], ["H", 0.8333, 0.5, 0.333], ["H", 0.0, 0.8333, 0.333], ["H", 1.0, 0.3333, 0.333], ["Ga", 0.0116, 0.5023, 0.0023], ["Ga", 0.1672, 0.8379, 0.9992], ["Ga", 0.0066, 0.9989, 0.0074], ["Ga", 0.1631, 0.3205, 0.9985], ["Ga", 0.3366, 0.6699, 0.9998], ["Ga", 0.3493, 0.1714, 0.9957], ["Ga", 0.4973, 0.5041, 0.9983], ["Ga", 0.6817, 0.8375, 0.9978], ["Ga", 0.5009, 0.9923, 0.9965], ["Ga", 0.6745, 0.3344, 0.9975], ["Ga", 0.8311, 0.6555, 0.9985], ["Ga", 0.834, 0.1694, 0.0095], ["N", 0.173, 0.675, 0.0141], ["N", 0.3399, 0.0025, 0.0119], ["N", 0.1769, 0.1634, 0.0129], ["N", 0.326, 0.4945, 0.0124], ["N", 0.5112, 0.8331, 0.0122], ["N", 0.5087, 0.3401, 0.0118], ["N", 0.67, 0.6668, 0.0123], ["N", 0.8409, 0.0041, 0.0145], ["N", 0.6634, 0.1624, 0.0129], ["N", 0.8398, 0.4963, 0.0137], ["N", 0.9948, 0.8268, 0.0135], ["N", 0.005, 0.3304, 0.0151], ["Ga", 0.1685, 0.6688, 0.0542], ["Ga", 0.3345, 0.0011, 0.0527], ["Ga", 0.171, 0.1689, 0.0543], ["Ga", 0.333, 0.4999, 0.0533], ["Ga", 0.5015, 0.8337, 0.053], ["Ga", 0.5011, 0.3346, 0.0526], ["Ga", 0.6667, 0.6661, 0.0531], ["Ga", 0.8323, 0.9978, 0.056], ["Ga", 0.6624, 0.1662, 0.0544], ["Ga", 0.8333, 0.4991, 0.0538], ["Ga", 0.9993, 0.8296, 0.0547], ["Ga", 0.0032, 0.3354, 0.0556], ["N", 0.0, 0.5, 0.0673], ["N", 0.1667, 0.8333, 0.0673], ["N", 0.0, 0.0, 0.0673], ["N", 0.1667, 0.3333, 0.0673], ["N", 0.3333, 0.6667, 0.0673], ["N", 0.3333, 0.1667, 0.0673], ["N", 0.5, 0.5, 0.0673], ["N", 0.6667, 0.8333, 0.0673], ["N", 0.5, 0.0, 0.0673], ["N", 0.6667, 0.3333, 0.0673], ["N", 0.8333, 0.6667, 0.0673], ["N", 0.8333, 0.1667, 0.0673], ["Ga", 0.0, 0.5, 0.1081], ["Ga", 0.1667, 0.8333, 0.1081], ["Ga", 0.0, 0.0, 0.1081], ["Ga", 0.1667, 0.3333, 0.1081], ["Ga", 0.3333, 0.6667, 0.1081], ["Ga", 0.3333, 0.1667, 0.1081], ["Ga", 0.5, 0.5, 0.1081], ["Ga", 0.6667, 0.8333, 0.1081], ["Ga", 0.5, 0.0, 0.1081], ["Ga", 0.6667, 0.3333, 0.1081], ["Ga", 0.8333, 0.6667, 0.1081], ["Ga", 0.8333, 0.1667, 0.1081], ["N", 0.1667, 0.6667, 0.1214], ["N", 0.3333, 1.0, 0.1214], ["N", 0.1667, 0.1667, 0.1214], ["N", 0.3333, 0.5, 0.1214], ["N", 0.5, 0.8333, 0.1214], ["N", 0.5, 0.3333, 0.1214], ["N", 0.6667, 0.6667, 0.1214], ["N", 0.8333, 1.0, 0.1214], ["N", 0.6667, 0.1667, 0.1214], ["N", 0.8333, 0.5, 0.1214], ["N", 0.0, 0.8333, 0.1214], ["N", 1.0, 0.3333, 0.1214], ["Ga", 0.1667, 0.6667, 0.1621], ["Ga", 0.3333, 1.0, 0.1621], ["Ga", 0.1667, 0.1667, 0.1621], ["Ga", 0.3333, 0.5, 0.1621], ["Ga", 0.5, 0.8333, 0.1621], ["Ga", 0.5, 0.3333, 0.1621], ["Ga", 0.6667, 0.6667, 0.1621], ["Ga", 0.8333, 1.0, 0.1621], ["Ga", 0.6667, 0.1667, 0.1621], ["Ga", 0.8333, 0.5, 0.1621], ["Ga", 0.0, 0.8333, 0.1621], ["Ga", 1.0, 0.3333, 0.1621], ["N", 0.0, 0.5, 0.1754], ["N", 0.1667, 0.8333, 0.1754], ["N", 0.0, 0.0, 0.1754], ["N", 0.1667, 0.3333, 0.1754], ["N", 0.3333, 0.6667, 0.1754], ["N", 0.3333, 0.1667, 0.1754], ["N", 0.5, 0.5, 0.1754], ["N", 0.6667, 0.8333, 0.1754], ["N", 0.5, 0.0, 0.1754], ["N", 0.6667, 0.3333, 0.1754], ["N", 0.8333, 0.6667, 0.1754], ["N", 0.8333, 0.1667, 0.1754], ["Ga", 0.0, 0.5, 0.2161], ["Ga", 0.1667, 0.8333, 0.2161], ["Ga", 0.0, 0.0, 0.2161], ["Ga", 0.1667, 0.3333, 0.2161], ["Ga", 0.3333, 0.6667, 0.2161], ["Ga", 0.3333, 0.1667, 0.2161], ["Ga", 0.5, 0.5, 0.2161], ["Ga", 0.6667, 0.8333, 0.2161], ["Ga", 0.5, 0.0, 0.2161], ["Ga", 0.6667, 0.3333, 0.2161], ["Ga", 0.8333, 0.6667, 0.2161], ["Ga", 0.8333, 0.1667, 0.2161], ["N", 0.1667, 0.6667, 0.2294], ["N", 0.3333, 1.0, 0.2294], ["N", 0.1667, 0.1667, 0.2294], ["N", 0.3333, 0.5, 0.2294], ["N", 0.5, 0.8333, 0.2294], ["N", 0.5, 0.3333, 0.2294], ["N", 0.6667, 0.6667, 0.2294], ["N", 0.8333, 1.0, 0.2294], ["N", 0.6667, 0.1667, 0.2294], ["N", 0.8333, 0.5, 0.2294], ["N", 0.0, 0.8333, 0.2294], ["N", 1.0, 0.3333, 0.2294], ["H", 0.3333, 1.0, 0.2506], ["H", 0.1667, 0.1667, 0.2506], ["H", 0.3333, 0.5, 0.2506], ["H", 0.5, 0.8333, 0.2506], ["H", 0.6667, 0.6667, 0.2506], ["H", 0.6667, 0.1667, 0.2506], ["H", 0.8333, 0.5, 0.2506], ["H", 0.0, 0.8333, 0.2506], ["H", 1.0, 0.3333, 0.2506], ["O", 0.0401, 0.4223, 0.9115], ["Ca", 0.9341, 0.8697, 0.6414], ["O", 0.1845, 0.3403, 0.6716], ["Ca", 0.3659, 0.6602, 0.8145], ["O", 0.2461, 0.7975, 0.8385], ["O", 0.1135, 0.8045, 0.6223], ["Y", 0.3636, 0.9821, 0.8074], ["O", 0.6387, 0.1875, 0.8621], ["O", 0.8739, 0.0262, 0.6787], ["O", 0.3844, 0.2044, 0.9585], ["O", 0.7608, 0.7997, 0.786], ["O", 0.5459, 0.745, 0.8461], ["O", 0.2581, 0.5033, 0.8485], ["O", 0.4817, 0.5316, 0.9607], ["Ca", 0.5484, 0.74, 0.9367], ["O", 0.4969, 0.974, 0.9587], ["O", 0.4102, 0.5106, 0.785], ["Ca", 0.0802, 0.7962, 0.7034], ["O", 0.378, 0.7664, 0.6212], ["Ca", 0.76, 0.8055, 0.7039], ["O", 0.3471, 0.636, 0.9071], ["Y", 0.8494, 0.2886, 0.8812], ["O", 0.621, 0.5208, 0.8444], ["O", 0.9567, 0.5029, 0.8561], ["O", 0.0507, 0.489, 0.9661], ["Ca", 0.0299, 0.6318, 0.8163], ["Ca", 0.8994, 0.3769, 0.7674], ["O", 0.814, 0.9823, 0.8373], ["O", 0.6123, 0.8844, 0.7251], ["Y", 0.3856, 0.1151, 0.715], ["O", 0.76, 0.1246, 0.6232], ["O", 0.862, 0.3715, 0.6751], ["Ca", 0.5458, 0.6988, 0.7585], ["Y", 0.299, 0.9125, 0.6472], ["O", 0.524, 0.3513, 0.6763], ["O", 0.3521, 0.0145, 0.9081], ["Y", 0.9841, 0.0401, 0.8711], ["O", 0.4419, 0.1974, 0.8201], ["O", 0.7613, 0.1376, 0.7586], ["Ca", 0.7448, 0.4666, 0.7075], ["O", 0.2012, 0.0945, 0.872], ["O", 0.2139, 0.0277, 0.6781], ["O", 0.0129, 0.2729, 0.724], ["O", 0.5782, 0.0288, 0.8069], ["Y", 0.0782, 0.1296, 0.7035], ["O", 0.1643, 0.6695, 0.6727], ["Y", 0.2179, 0.4788, 0.9411], ["Ca", 0.8807, 0.805, 0.9344], ["Ca", 0.4618, 0.5521, 0.8749], ["O", 0.6982, 0.3726, 0.6237], ["O", 0.3776, 0.1162, 0.6218], ["Ca", 0.7757, 0.1263, 0.7119], ["O", 0.9235, 0.8062, 0.8594], ["O", 0.6778, 0.6108, 0.7321], ["O", 0.6109, 0.2009, 0.7144], ["O", 0.4182, 0.3429, 0.904], ["O", 0.7524, 0.8803, 0.9615], ["O", 0.8784, 0.2656, 0.8093], ["Ca", 0.6311, 0.5684, 0.645], ["Y", 0.588, 0.4456, 0.9354], ["Y", 0.6345, 0.2328, 0.658], ["O", 0.7562, 0.102, 0.9085], ["Ca", 0.6826, 0.2634, 0.8191], ["Ca", 0.6143, 0.9708, 0.8538], ["O", 0.7903, 0.4994, 0.7881], ["Y", 0.0893, 0.3377, 0.8233], ["Y", 0.0784, 0.4683, 0.7017], ["O", 0.2857, 0.5615, 0.7242], ["O", 0.335, 0.6843, 0.9618], ["Y", 0.8586, 0.6928, 0.7637], ["O", 0.0711, 0.178, 0.7896], ["O", 0.7157, 0.8099, 0.621], ["Ca", 0.2981, 0.5565, 0.6437], ["Ca", 0.1453, 0.0327, 0.7668], ["O", 0.0046, 0.2407, 0.8629], ["Y", 0.8327, 0.0613, 0.7936], ["Ca", 0.4119, 0.7769, 0.6994], ["Ca", 0.4479, 0.2223, 0.8669], ["O", 0.4113, 0.7996, 0.7755], ["O", 0.0553, 0.4719, 0.621], ["Ca", 0.414, 0.4621, 0.7019], ["O", 0.3746, 0.0656, 0.764], ["O", 0.6992, 0.3326, 0.96], ["Ca", 0.5895, 0.1468, 0.9279], ["O", 0.7475, 0.4039, 0.907], ["O", 0.4225, 0.4542, 0.6214], ["Y", 0.9208, 0.5127, 0.9366], ["O", 0.0882, 0.7038, 0.9084], ["O", 0.8375, 0.6522, 0.6211], ["O", 0.1442, 0.8579, 0.9622], ["O", 0.2751, 0.2357, 0.7285], ["Ca", 0.6188, 0.9023, 0.645], ["O", 0.5101, 0.6629, 0.6732], ["O", 0.9777, 0.5638, 0.7301], ["Ca", 0.2014, 0.7025, 0.7562], ["Ca", 0.9674, 0.2199, 0.6446], ["Y", 0.2513, 0.1406, 0.9213], ["Ca", 0.9025, 0.1141, 0.9407], ["Ca", 0.5294, 0.4184, 0.8025], ["O", 0.046, 0.0867, 0.6211], ["Ca", 0.2133, 0.3785, 0.7591], ["O", 0.0115, 0.0251, 0.9173], ["O", 0.5069, 0.0016, 0.6662], ["Y", 0.2858, 0.8333, 0.9366], ["Y", 0.7354, 0.7568, 0.8319], ["Y", 0.9539, 0.5734, 0.645], ["Y", 0.5365, 0.9995, 0.7549], ["Ca", 0.1562, 0.8743, 0.8733], ["O", 0.1212, 0.5131, 0.7891], ["O", 0.3104, 0.8859, 0.7208], ["O", 0.8673, 0.6816, 0.6773], ["O", 0.673, 0.6463, 0.9107], ["Ca", 0.3049, 0.2395, 0.647], ["O", 0.0792, 0.8019, 0.7812], ["O", 0.9921, 0.9224, 0.7288], ["Ca", 0.799, 0.5748, 0.875], ["O", 0.1285, 0.2703, 0.9611], ["O", 0.8242, 0.6223, 0.9608], ["Y", 0.1621, 0.5799, 0.8784]]}, "structure_after_r2scan": {"lattice_angstrom": [[9.567, 5.524, 0.0], [-9.567, 5.524, 0.0], [0.0, 0.0, 48.071]], "sites_fractional": [["Ga", 0.0062, 0.4927, 0.5845], ["Ga", 0.149, 0.8242, 0.5848], ["Ga", 0.0064, 0.0176, 0.5849], ["Ga", 0.1675, 0.3337, 0.5779], ["Ga", 0.3375, 0.6885, 0.5849], ["Ga", 0.3436, 0.1599, 0.5862], ["Ga", 0.4819, 0.4911, 0.585], ["Ga", 0.6747, 0.827, 0.5849], ["Ga", 0.4997, 0.9991, 0.5785], ["Ga", 0.672, 0.3422, 0.5867], ["Ga", 0.8287, 0.6637, 0.5837], ["Ga", 0.8139, 0.1522, 0.5852], ["N", 0.1637, 0.6667, 0.5705], ["N", 0.3261, 0.9888, 0.5706], ["N", 0.181, 0.1722, 0.5704], ["N", 0.3267, 0.5104, 0.5702], ["N", 0.511, 0.838, 0.5699], ["N", 0.5002, 0.3324, 0.5719], ["N", 0.656, 0.6539, 0.5704], ["N", 0.833, 0.999, 0.5703], ["N", 0.661, 0.1718, 0.57], ["N", 0.8411, 0.5005, 0.5709], ["N", 0.9929, 0.8403, 0.5707], ["N", 0.9915, 0.3193, 0.5707], ["Ga", 0.1662, 0.6667, 0.5301], ["Ga", 0.3309, 0.9984, 0.5296], ["Ga", 0.1685, 0.1655, 0.5294], ["Ga", 0.3344, 0.5032, 0.5294], ["Ga", 0.502, 0.8329, 0.5293], ["Ga", 0.5007, 0.3334, 0.5309], ["Ga", 0.6653, 0.6648, 0.5302], ["Ga", 0.8333, 0.9997, 0.5302], ["Ga", 0.6672, 0.1692, 0.5295], ["Ga", 0.8343, 0.5001, 0.5305], ["Ga", 0.9985, 0.8343, 0.5303], ["Ga", 0.9972, 0.3315, 0.5295], ["N", 0.0, 0.5, 0.5163], ["N", 0.1667, 0.8333, 0.5163], ["N", 0.0, 0.0, 0.5163], ["N", 0.1667, 0.3333, 0.5163], ["N", 0.3333, 0.6667, 0.5163], ["N", 0.3333, 0.1667, 0.5163], ["N", 0.5, 0.5, 0.5163], ["N", 0.6667, 0.8333, 0.5163], ["N", 0.5, 0.0, 0.5163], ["N", 0.6667, 0.3333, 0.5163], ["N", 0.8333, 0.6667, 0.5163], ["N", 0.8333, 0.1667, 0.5163], ["Ga", 0.0, 0.5, 0.4756], ["Ga", 0.1667, 0.8333, 0.4756], ["Ga", 0.0, 0.0, 0.4756], ["Ga", 0.1667, 0.3333, 0.4756], ["Ga", 0.3333, 0.6667, 0.4756], ["Ga", 0.3333, 0.1667, 0.4756], ["Ga", 0.5, 0.5, 0.4756], ["Ga", 0.6667, 0.8333, 0.4756], ["Ga", 0.5, 0.0, 0.4756], ["Ga", 0.6667, 0.3333, 0.4756], ["Ga", 0.8333, 0.6667, 0.4756], ["Ga", 0.8333, 0.1667, 0.4756], ["N", 0.1667, 0.6667, 0.4623], ["N", 0.3333, 1.0, 0.4623], ["N", 0.1667, 0.1667, 0.4623], ["N", 0.3333, 0.5, 0.4623], ["N", 0.5, 0.8333, 0.4623], ["N", 0.5, 0.3333, 0.4623], ["N", 0.6667, 0.6667, 0.4623], ["N", 0.8333, 1.0, 0.4623], ["N", 0.6667, 0.1667, 0.4623], ["N", 0.8333, 0.5, 0.4623], ["N", 0.0, 0.8333, 0.4623], ["N", 1.0, 0.3333, 0.4623], ["Ga", 0.1667, 0.6667, 0.4216], ["Ga", 0.3333, 1.0, 0.4216], ["Ga", 0.1667, 0.1667, 0.4216], ["Ga", 0.3333, 0.5, 0.4216], ["Ga", 0.5, 0.8333, 0.4216], ["Ga", 0.5, 0.3333, 0.4216], ["Ga", 0.6667, 0.6667, 0.4216], ["Ga", 0.8333, 1.0, 0.4216], ["Ga", 0.6667, 0.1667, 0.4216], ["Ga", 0.8333, 0.5, 0.4216], ["Ga", 0.0, 0.8333, 0.4216], ["Ga", 1.0, 0.3333, 0.4216], ["N", 0.0, 0.5, 0.4083], ["N", 0.1667, 0.8333, 0.4083], ["N", 0.0, 0.0, 0.4083], ["N", 0.1667, 0.3333, 0.4083], ["N", 0.3333, 0.6667, 0.4083], ["N", 0.3333, 0.1667, 0.4083], ["N", 0.5, 0.5, 0.4083], ["N", 0.6667, 0.8333, 0.4083], ["N", 0.5, 0.0, 0.4083], ["N", 0.6667, 0.3333, 0.4083], ["N", 0.8333, 0.6667, 0.4083], ["N", 0.8333, 0.1667, 0.4083], ["Ga", 0.0, 0.5, 0.3676], ["Ga", 0.1667, 0.8333, 0.3676], ["Ga", 0.0, 0.0, 0.3676], ["Ga", 0.1667, 0.3333, 0.3676], ["Ga", 0.3333, 0.6667, 0.3676], ["Ga", 0.3333, 0.1667, 0.3676], ["Ga", 0.5, 0.5, 0.3676], ["Ga", 0.6667, 0.8333, 0.3676], ["Ga", 0.5, 0.0, 0.3676], ["Ga", 0.6667, 0.3333, 0.3676], ["Ga", 0.8333, 0.6667, 0.3676], ["Ga", 0.8333, 0.1667, 0.3676], ["N", 0.1667, 0.6667, 0.3542], ["N", 0.3333, 1.0, 0.3542], ["N", 0.1667, 0.1667, 0.3542], ["N", 0.3333, 0.5, 0.3542], ["N", 0.5, 0.8333, 0.3542], ["N", 0.5, 0.3333, 0.3542], ["N", 0.6667, 0.6667, 0.3542], ["N", 0.8333, 1.0, 0.3542], ["N", 0.6667, 0.1667, 0.3542], ["N", 0.8333, 0.5, 0.3542], ["N", 0.0, 0.8333, 0.3542], ["N", 1.0, 0.3333, 0.3542], ["H", 0.3333, 1.0, 0.333], ["H", 0.1667, 0.1667, 0.333], ["H", 0.3333, 0.5, 0.333], ["H", 0.5, 0.8333, 0.333], ["H", 0.6667, 0.6667, 0.333], ["H", 0.6667, 0.1667, 0.333], ["H", 0.8333, 0.5, 0.333], ["H", 0.0, 0.8333, 0.333], ["H", 1.0, 0.3333, 0.333], ["Ga", 0.0062, 0.5038, 0.0021], ["Ga", 0.1648, 0.8409, 0.9992], ["Ga", 0.0044, 0.9997, 0.0065], ["Ga", 0.1598, 0.3216, 0.9983], ["Ga", 0.3306, 0.6684, 0.9996], ["Ga", 0.345, 0.1728, 0.9954], ["Ga", 0.4943, 0.5056, 0.9989], ["Ga", 0.6756, 0.8372, 0.9977], ["Ga", 0.495, 0.9918, 0.9963], ["Ga", 0.6696, 0.3358, 0.9976], ["Ga", 0.8281, 0.6588, 0.9983], ["Ga", 0.8323, 0.1706, 0.0091], ["N", 0.1686, 0.6758, 0.014], ["N", 0.3375, 0.005, 0.0122], ["N", 0.1737, 0.1649, 0.0128], ["N", 0.3223, 0.495, 0.0127], ["N", 0.5056, 0.8327, 0.0121], ["N", 0.5045, 0.3407, 0.012], ["N", 0.6674, 0.6689, 0.0126], ["N", 0.8379, 0.0042, 0.0142], ["N", 0.6608, 0.1628, 0.0124], ["N", 0.8353, 0.4982, 0.0135], ["N", 0.9925, 0.8281, 0.0138], ["N", 0.0025, 0.333, 0.0149], ["Ga", 0.1679, 0.6689, 0.0539], ["Ga", 0.3343, 0.0015, 0.0526], ["Ga", 0.1707, 0.1688, 0.054], ["Ga", 0.3322, 0.4998, 0.0532], ["Ga", 0.5007, 0.8335, 0.0528], ["Ga", 0.5004, 0.3346, 0.0526], ["Ga", 0.6666, 0.6665, 0.0531], ["Ga", 0.8322, 0.998, 0.0556], ["Ga", 0.6617, 0.1661, 0.054], ["Ga", 0.8328, 0.4996, 0.0536], ["Ga", 0.9989, 0.8299, 0.0544], ["Ga", 0.0031, 0.3358, 0.0553], ["N", 0.0, 0.5, 0.0673], ["N", 0.1667, 0.8333, 0.0673], ["N", 0.0, 0.0, 0.0673], ["N", 0.1667, 0.3333, 0.0673], ["N", 0.3333, 0.6667, 0.0673], ["N", 0.3333, 0.1667, 0.0673], ["N", 0.5, 0.5, 0.0673], ["N", 0.6667, 0.8333, 0.0673], ["N", 0.5, 0.0, 0.0673], ["N", 0.6667, 0.3333, 0.0673], ["N", 0.8333, 0.6667, 0.0673], ["N", 0.8333, 0.1667, 0.0673], ["Ga", 0.0, 0.5, 0.1081], ["Ga", 0.1667, 0.8333, 0.1081], ["Ga", 0.0, 0.0, 0.1081], ["Ga", 0.1667, 0.3333, 0.1081], ["Ga", 0.3333, 0.6667, 0.1081], ["Ga", 0.3333, 0.1667, 0.1081], ["Ga", 0.5, 0.5, 0.1081], ["Ga", 0.6667, 0.8333, 0.1081], ["Ga", 0.5, 0.0, 0.1081], ["Ga", 0.6667, 0.3333, 0.1081], ["Ga", 0.8333, 0.6667, 0.1081], ["Ga", 0.8333, 0.1667, 0.1081], ["N", 0.1667, 0.6667, 0.1214], ["N", 0.3333, 1.0, 0.1214], ["N", 0.1667, 0.1667, 0.1214], ["N", 0.3333, 0.5, 0.1214], ["N", 0.5, 0.8333, 0.1214], ["N", 0.5, 0.3333, 0.1214], ["N", 0.6667, 0.6667, 0.1214], ["N", 0.8333, 1.0, 0.1214], ["N", 0.6667, 0.1667, 0.1214], ["N", 0.8333, 0.5, 0.1214], ["N", 0.0, 0.8333, 0.1214], ["N", 1.0, 0.3333, 0.1214], ["Ga", 0.1667, 0.6667, 0.1621], ["Ga", 0.3333, 1.0, 0.1621], ["Ga", 0.1667, 0.1667, 0.1621], ["Ga", 0.3333, 0.5, 0.1621], ["Ga", 0.5, 0.8333, 0.1621], ["Ga", 0.5, 0.3333, 0.1621], ["Ga", 0.6667, 0.6667, 0.1621], ["Ga", 0.8333, 1.0, 0.1621], ["Ga", 0.6667, 0.1667, 0.1621], ["Ga", 0.8333, 0.5, 0.1621], ["Ga", 0.0, 0.8333, 0.1621], ["Ga", 1.0, 0.3333, 0.1621], ["N", 0.0, 0.5, 0.1754], ["N", 0.1667, 0.8333, 0.1754], ["N", 0.0, 0.0, 0.1754], ["N", 0.1667, 0.3333, 0.1754], ["N", 0.3333, 0.6667, 0.1754], ["N", 0.3333, 0.1667, 0.1754], ["N", 0.5, 0.5, 0.1754], ["N", 0.6667, 0.8333, 0.1754], ["N", 0.5, 0.0, 0.1754], ["N", 0.6667, 0.3333, 0.1754], ["N", 0.8333, 0.6667, 0.1754], ["N", 0.8333, 0.1667, 0.1754], ["Ga", 0.0, 0.5, 0.2161], ["Ga", 0.1667, 0.8333, 0.2161], ["Ga", 0.0, 0.0, 0.2161], ["Ga", 0.1667, 0.3333, 0.2161], ["Ga", 0.3333, 0.6667, 0.2161], ["Ga", 0.3333, 0.1667, 0.2161], ["Ga", 0.5, 0.5, 0.2161], ["Ga", 0.6667, 0.8333, 0.2161], ["Ga", 0.5, 0.0, 0.2161], ["Ga", 0.6667, 0.3333, 0.2161], ["Ga", 0.8333, 0.6667, 0.2161], ["Ga", 0.8333, 0.1667, 0.2161], ["N", 0.1667, 0.6667, 0.2294], ["N", 0.3333, 1.0, 0.2294], ["N", 0.1667, 0.1667, 0.2294], ["N", 0.3333, 0.5, 0.2294], ["N", 0.5, 0.8333, 0.2294], ["N", 0.5, 0.3333, 0.2294], ["N", 0.6667, 0.6667, 0.2294], ["N", 0.8333, 1.0, 0.2294], ["N", 0.6667, 0.1667, 0.2294], ["N", 0.8333, 0.5, 0.2294], ["N", 0.0, 0.8333, 0.2294], ["N", 1.0, 0.3333, 0.2294], ["H", 0.3333, 1.0, 0.2506], ["H", 0.1667, 0.1667, 0.2506], ["H", 0.3333, 0.5, 0.2506], ["H", 0.5, 0.8333, 0.2506], ["H", 0.6667, 0.6667, 0.2506], ["H", 0.6667, 0.1667, 0.2506], ["H", 0.8333, 0.5, 0.2506], ["H", 0.0, 0.8333, 0.2506], ["H", 1.0, 0.3333, 0.2506], ["O", 0.0134, 0.4206, 0.9109], ["Ca", 0.9137, 0.8686, 0.6421], ["O", 0.1614, 0.3387, 0.6719], ["Ca", 0.3349, 0.6585, 0.8148], ["O", 0.2156, 0.7926, 0.8393], ["O", 0.0995, 0.8025, 0.6219], ["Y", 0.3298, 0.9775, 0.8074], ["O", 0.6109, 0.1851, 0.8624], ["O", 0.8472, 0.0249, 0.6787], ["O", 0.3743, 0.2112, 0.9582], ["O", 0.7291, 0.7981, 0.7864], ["O", 0.5166, 0.7439, 0.8462], ["O", 0.2285, 0.5021, 0.8488], ["O", 0.4779, 0.5372, 0.9621], ["Ca", 0.5242, 0.7353, 0.9375], ["O", 0.4805, 0.9697, 0.9586], ["O", 0.3783, 0.5079, 0.7855], ["Ca", 0.0492, 0.7926, 0.7036], ["O", 0.3654, 0.7663, 0.6208], ["Ca", 0.7307, 0.8068, 0.7046], ["O", 0.319, 0.6391, 0.9072], ["Y", 0.823, 0.2871, 0.8809], ["O", 0.5893, 0.5184, 0.8446], ["O", 0.9282, 0.5014, 0.8564], ["O", 0.0293, 0.4881, 0.9654], ["Ca", 0.9976, 0.6298, 0.8164], ["Ca", 0.87, 0.3787, 0.7681], ["O", 0.7855, 0.9802, 0.8372], ["O", 0.5845, 0.8844, 0.7261], ["Y", 0.3544, 0.1107, 0.7164], ["O", 0.7468, 0.1104, 0.621], ["O", 0.8352, 0.3722, 0.6762], ["Ca", 0.5164, 0.6959, 0.7591], ["Y", 0.2742, 0.9127, 0.6489], ["O", 0.4978, 0.3573, 0.6755], ["O", 0.329, 0.013, 0.9084], ["Y", 0.9587, 0.0394, 0.8708], ["O", 0.4099, 0.1931, 0.8206], ["O", 0.7326, 0.1414, 0.7587], ["Ca", 0.7193, 0.4726, 0.7078], ["O", 0.1742, 0.0897, 0.8724], ["O", 0.185, 0.0242, 0.678], ["O", 0.9845, 0.2716, 0.7235], ["O", 0.5476, 0.0276, 0.8067], ["Y", 0.0495, 0.1279, 0.7036], ["O", 0.1397, 0.6658, 0.6727], ["Y", 0.1891, 0.4744, 0.94], ["Ca", 0.8473, 0.798, 0.9318], ["Ca", 0.4329, 0.5519, 0.8751], ["O", 0.6968, 0.3681, 0.6244], ["O", 0.366, 0.121, 0.6234], ["Ca", 0.7467, 0.129, 0.712], ["O", 0.8925, 0.8027, 0.8602], ["O", 0.6542, 0.6141, 0.7329], ["O", 0.5795, 0.2026, 0.7129], ["O", 0.385, 0.3377, 0.9048], ["O", 0.7339, 0.8803, 0.961], ["O", 0.8478, 0.2645, 0.8097], ["Ca", 0.6089, 0.5777, 0.6459], ["Y", 0.5592, 0.437, 0.9348], ["Y", 0.5978, 0.2342, 0.6598], ["O", 0.7346, 0.1054, 0.9094], ["Ca", 0.6506, 0.2596, 0.8193], ["Ca", 0.5856, 0.9694, 0.8528], ["O", 0.7684, 0.5052, 0.7889], ["Y", 0.0597, 0.3381, 0.8232], ["Y", 0.0493, 0.469, 0.7021], ["O", 0.2575, 0.5606, 0.7244], ["O", 0.3162, 0.6771, 0.962], ["Y", 0.832, 0.6968, 0.7643], ["O", 0.0407, 0.1784, 0.7896], ["O", 0.6949, 0.8057, 0.622], ["Ca", 0.2714, 0.5593, 0.6443], ["Ca", 0.117, 0.0355, 0.767], ["O", 0.9758, 0.2376, 0.8626], ["Y", 0.8037, 0.062, 0.7937], ["Ca", 0.3861, 0.7769, 0.7001], ["Ca", 0.4167, 0.2165, 0.8674], ["O", 0.3795, 0.7983, 0.7762], ["O", 0.0376, 0.4689, 0.6218], ["Ca", 0.3798, 0.4576, 0.7013], ["O", 0.3469, 0.0649, 0.7639], ["O", 0.6856, 0.334, 0.96], ["Ca", 0.5669, 0.1449, 0.928], ["O", 0.7184, 0.4018, 0.9069], ["O", 0.4052, 0.4531, 0.6208], ["Y", 0.896, 0.5098, 0.9361], ["O", 0.0637, 0.7036, 0.9092], ["O", 0.8185, 0.6512, 0.6211], ["O", 0.1459, 0.8742, 0.9628], ["O", 0.2438, 0.2315, 0.7291], ["Ca", 0.5981, 0.9031, 0.6449], ["O", 0.4849, 0.6639, 0.6738], ["O", 0.951, 0.5665, 0.7301], ["Ca", 0.1718, 0.7024, 0.7565], ["Ca", 0.9433, 0.2169, 0.645], ["Y", 0.2251, 0.134, 0.9224], ["Ca", 0.8793, 0.1111, 0.9405], ["Ca", 0.4958, 0.415, 0.8033], ["O", 0.0347, 0.0874, 0.6213], ["Ca", 0.1834, 0.3783, 0.7591], ["O", 0.9859, 0.0212, 0.917], ["O", 0.4848, 0.0017, 0.6663], ["Y", 0.268, 0.8293, 0.9358], ["Y", 0.7059, 0.7559, 0.8322], ["Y", 0.9238, 0.5612, 0.6446], ["Y", 0.5089, 0.9978, 0.7562], ["Ca", 0.1255, 0.8701, 0.874], ["O", 0.0912, 0.5128, 0.7895], ["O", 0.2789, 0.8827, 0.7204], ["O", 0.8377, 0.6796, 0.6773], ["O", 0.6401, 0.6395, 0.9102], ["Ca", 0.2777, 0.2381, 0.6465], ["O", 0.0546, 0.8068, 0.7822], ["O", 0.9636, 0.9208, 0.7291], ["Ca", 0.7663, 0.5684, 0.8745], ["O", 0.1135, 0.2696, 0.9611], ["O", 0.8183, 0.6316, 0.9606], ["Y", 0.1358, 0.5824, 0.8779]]}, "definitions": "The barrier for holes is the channel's valence edge less the insulator's, and that for electrons is the insulator's conduction edge less the channel's. By our own rule, the glass's valence edge passes over one filled level for every 20 anions, which in oxides usually puts it 0.2 to 0.7 eV under the highest, and with nitrogen can put it further. Its conduction edge passes over up to as many empty levels that are spread over fewer than ten atoms.", "notes_on_the_results": {"caveats": ["Half or more of this design's stacks partly crystallised, so its mean barriers aren't those of a wholly amorphous insulator."]}, "run_times": ["r²SCAN and HSE06 on the channel's crystal (4 atoms): 11 s on 16 vCPUs (Intel Xeon).", "melt, quench and vibrations of the glass with PET-MAD, 6 runs (110 atoms): 2,236 to 2,325 s each on 4 vCPUs (AMD EPYC).", "r²SCAN relaxation of the glass in the DFT code, 6 runs (110 atoms): 191 to 569 s each on 16 vCPUs (Intel Xeon).", "levels of the glass in the DFT code, once with HSE06 and twice with dielectric-dependent PBE0, 6 runs (110 atoms): 421 to 804 s each on 16 vCPUs (Intel Xeon).", "melt and quench of the insulator on the channel with PET-MAD, 10 runs (287 atoms): 636 to 1,698 s each on 16 vCPUs (AMD EPYC, Intel Xeon).", "r²SCAN relaxation of the stack in the DFT code, 10 runs (377 atoms): 643 to 1,570 s each on 16 vCPUs (Intel Xeon)."]}